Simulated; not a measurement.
{"formula": "Nb2Ni9Cu", "space_group": "P4/mmm", "property": "electric field gradients and quadrupole couplings", "method": {"name": "r²SCAN", "program": "dft", "known_error": "In our tests on 74 crystals, none a known magnet or with a U, 83 quadrupole couplings lay typically 10% from the measured ones, but small ones can be far off, and in four salts with nearly degenerate d orbitals Fe's Mössbauer splittings were mostly 1.6 to 3 times too large."}, "notes": ["The gradients are those of the magnetic state, whose order, uneven filling of the orbitals or slight distortion can give a site a gradient or an asymmetry that the structure's symmetry forbids."], "caution": "Some of these results are doubtful; see the notes after them.", "values": {"sites": null}, "structure": {"cell": {"a": 3.61, "c": 10.67}, "sites": [["Nb", "2g", 0, 0, 0.3223], ["Ni", "1c", 0.5, 0.5, 0], ["Ni", "2e", 0, 0.5, 0.5], ["Ni", "2h", 0.5, 0.5, 0.3325], ["Ni", "4i", 0, 0.5, 0.1613], ["Cu", "1a", 0, 0, 0]], "relaxed_in": "r²SCAN", "starting_structure": "a calculated one from the Alexandria database"}, "ground_state": {"method": "r²SCAN", "program": "dft", "energy_above_hull_meV_per_atom": 22, "magnetic_order": "ferromagnetic", "kind_of_order_is_decided_in_this_method": false}, "notes_on_the_results": {"notes": ["The gradients are for atoms at rest. Vzz is the tensor's principal value of largest size, in 10²¹ V/m², and η its asymmetry. C_Q is the size of eQVzz/h, for ⁶³Cu, which has spin 3/2 and Q = −220 mb (Stone, IAEA, INDC(NDS)-0833, 2021). A site's number counts its element's sites in the structure's order. None is given as a value, since a gradient at Cu didn't settle.", "The gradient at Cu didn't settle, since its Vzz of about +0.06 changes by 0.06 on a coarser mesh of k-points.", "Vzz at other sites: Nb +0.31, Ni1 −0.56, Ni2 −2.50, Ni3 −3.72, Ni4 −2.30.", "At another element's site that isn't called unsure, a coarser mesh of k-points may change the gradient by up to a quarter, or by 0.04 × 10²¹ V/m² where it is small.", "The remaining notes are on the crystal's structure and ground state.", "The magnetic order is undecided, since the lowest states are too close to rank with confidence. DFT often gives a metal weak moments that the real one lacks, so this one's may not be real."]}, "run_times": {"this_property": ["r²SCAN single point with electric field gradients, 2 runs (12 atoms, spin-polarised): 72 s (600 k-points) and 3.0 min (1,296 k-points) on 16 vCPUs (Intel Xeon)."]}}